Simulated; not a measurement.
{"formula": "BaPdMoO6", "space_group": "P312", "property": "relaxed structure and formation energy", "method": {"name": "r²SCAN", "program": "dft", "known_error": "On oxides and halides in our tests, it missed measured formation enthalpies by 0.07 eV per atom and volumes by 1% on average. Its competing phases and elements may have used any of our builds. Put on one zero, their energies agreed within 0.13 meV per atom in nine of ten, but about one magnetic run in fifty ended in another state."}, "notes": ["A learned potential took the relaxation's first steps, and DFT finished it. No distortion of lower symmetry was looked for, except any that an order of spins or orbitals brings, so the crystal may be unstable against one.", "The hull is built from a list of measured and predicted phases of these elements, in the same method. Most of those were relaxed by a learned potential and then loosely by DFT, which in a few left the potential's cell as it was.", "In our tests the cohesive energies of 22 transition metals missed by 0.4 eV per atom on average, and a compound carries its elements' errors in proportion.", "The formation energy is relative to bcc Ba, fcc Pd (ferromagnetic in r²SCAN, unlike the real metal; the moments lower that metal by about 10 meV per Pd atom), bcc Mo and O₂ molecules.", "Our list of phases has no other structure of this formula, so none was compared.", "In our tests on compounds of Rh, Ir, Pd, Pt or Au with oxygen or a halogen, the gap in r²SCAN was typically 30 to 50% narrower than HSE06's, which may itself be too wide."], "structure": {"cell": {"a": 5.258, "c": 5.682}, "sites": [["Ba", "1a", 0, 0, 0], ["Pd", "1d", "1/3", "2/3", 0.5], ["Mo", "1f", "2/3", "1/3", 0.5], ["O", "6l", 0.3911, 0.0107, 0.3097]], "relaxed_in": "r²SCAN", "before_relaxation": {"source": "a calculated one from the Alexandria database", "space_group": "P312", "cell": {"a": 5.348, "c": 5.744}, "sites": [["Ba", "1a", 0, 0, 0], ["Pd", "1d", "1/3", "2/3", 0.5], ["Mo", "1f", "2/3", "1/3", 0.5], ["O", "6l", 0.3911, 0.0113, 0.3082]]}}, "values": {"formation_energy_eV_per_atom": -1.868, "energy_above_hull_meV_per_atom": 123, "cohesive_energy_eV_per_atom": 5.07, "band_gap_eV": 1.68, "gap_is_direct": false, "least_direct_gap_eV": 1.7, "density_g_per_cm3": 5.32, "volume_Å3_per_atom": 15.12, "magnetic_order": "none", "dimensions_of_bonding": 3, "is_polar": false, "nearest_neighbours_Å": {"Mo–O": 1.92, "Pd–O": 2.0, "Ba–O": 2.69}, "neighbours": {"Ba": "6 O at 2.69 Å [BaO₆ octahedron, angles 82 to 100°]", "Pd": "6 O at 2.00 Å [PdO₆ octahedron, angles 77 to 98°]", "Mo": "6 O at 1.92 Å [MoO₆ octahedron, angles 80 to 98°]", "O": "1 Mo at 1.92 Å, 1 Pd at 2.00 Å (Mo–O–Pd 102°) and 1 Ba at 2.69 Å"}, "shortest_distances_of_other_pairs_Å": {"Pd–Mo": 3.04}, "lowest_mixture_of_other_formulas": [{"formula": "BaMoO4", "space_group": "I4_1/a", "share_of_atoms": 0.667, "formation_energy_eV_per_atom": -2.761, "structure_is_from": "the Materials Project"}, {"formula": "PdO2", "space_group": "Pnnm", "share_of_atoms": 0.333, "formation_energy_eV_per_atom": -0.449, "structure_is_by_analogy": true}], "energy_above_that_mixture_meV_per_atom": 123}, "notes_on_the_results": {"notes": ["Through its 6 O, Ba shares corners with 6 Pd and 6 Mo. Through its 6 O, Pd shares edges with 3 Mo, and corners with 6 Ba. Through its 6 O, Mo shares edges with 3 Pd, and corners with 6 Ba.", "No moments survive from a start with parallel spins.", "The band gap is indirect, from a point near k = (0.33, 0.33, 0.01) to a point near k = (0.33, 0.33, 0.48). The least direct gap lies at a point near k = (0.33, 0.33, 0.01). Here k is in the reciprocal axes of the conventional cell."]}, "run_times": {"relaxation_and_ground_state": ["The learned potential PET-MAD, first guess at the structure, which DFT may not use (9 atoms): 15 s on 4 vCPUs (Intel Xeon).", "r²SCAN single point, 2 runs (9 atoms): 11 s (81 k-points, spin-polarised) and 14 s (7×7×7 k-mesh) on 4 vCPUs (AMD EPYC).", "r²SCAN relaxation (9 atoms, 81 k-points, 5 steps): 14 s on 4 vCPUs (AMD EPYC).", "r²SCAN single point with band energies, 3 runs (9 atoms, 81 k-points): from 9 s (bands at 25 k-points) to 16 s (bands at 63 k-points) on 4 vCPUs (AMD EPYC), summing to 41 s.", "Together these used 6.3 vCPU-minutes."]}}